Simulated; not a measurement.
{"formula": "C14H10Cl2N4", "space_group": "C2/c", "property": "effective masses", "method": {"name": "r²SCAN+rVV10 without spin–orbit coupling or phonons, as the bare bands' conductivity masses, averaged over each edge's carriers at 300 K", "program": "The DFT code and BoltzTraP2 26.3.1"}, "notes": ["A carrier's mass is the harmonic mean over directions.", "The distance to the next band is the least at one k-point, among the states within 0.1 eV of the edge.", "A density-of-states mass gives the effective density of states at 300 K, and can lie under the conductivity mass where a band isn't parabolic.", "Coordinates of k are in the reciprocal axes of the conventional cell.", "The remaining notes are on the crystal's structure and ground state.", "In a crystal of molecules, the gap in r²SCAN+rVV10 was typically 35 to 45% narrower than by G₀W₀ in our tests."], "structure": {"cell": {"a": 16.114, "b": 9.038, "c": 10.43, "beta": 123.24}, "sites": [["C", "8f", 0.0973, 0.0067, 0.3333], ["C", "8f", 0.0909, 0.4504, 0.9504], ["C", "8f", 0.1284, 0.4428, 0.3995], ["C", "8f", 0.1549, 0.355, 0.0687], ["C", "8f", 0.2042, 0.0223, 0.9103], ["C", "8f", 0.2299, 0.4309, 0.4677], ["C", "8f", 0.2435, 0.1305, 0.8624], ["H", "8f", 0.0116, 0.4383, 0.8967], ["H", "8f", 0.0768, 0.0291, 0.1219], ["H", "8f", 0.0794, 0.3676, 0.3074], ["H", "8f", 0.126, 0.2685, 0.1058], ["H", "8f", 0.2395, 0.1517, 0.5703], ["N", "8f", 0.0447, 0.0522, 0.1811], ["N", "8f", 0.0558, 0.0022, 0.4086], ["Cl", "8f", 0.1649, 0.2547, 0.7198]], "relaxed_in": "r²SCAN+rVV10", "starting_structure": "a measured one from the Crystallography Open Database"}, "values": {"electron_mass_mₑ": 4.9, "electron_masses_by_direction_mₑ": {"at 3° from the normal to the ab plane": 2.9, "at 3° from a": 4.1, "along b": 46}, "electron_density_of_states_mass_mₑ": 6.7, "effective_density_of_conduction_states_at_300_K_per_cm3": 4.4e+20, "conduction_bottom_at": "zone-boundary point k = (1, 0, 0)", "distance_to_the_next_conduction_band_eV": 0.0, "hole_mass_mₑ": 15, "hole_masses_by_direction_mₑ": {"at 11° from a": 8.7, "at 11° from the normal to the ab plane": 19, "along b": 30}, "hole_density_of_states_mass_mₑ": 8.2, "effective_density_of_valence_states_at_300_K_per_cm3": 5.9e+20, "valence_top_at": "Γ", "distance_to_the_next_valence_band_eV": 0.0}, "ground_state": {"method": "r²SCAN+rVV10", "program": "dft", "energy_above_hull_meV_per_atom": 366, "magnetic_order": "none"}, "notes_on_the_results": {"notes": ["The remaining notes are on the crystal's structure and ground state.", "Its volume ends 6% smaller than in the measured structure from which it began. The calculation leaves out thermal and zero-point expansion."], "on_the_method": {"known_error": "We have no test on crystals of molecules or on bands as narrow as its electrons' and holes', whose masses depend strongly on the functional, and whose real carriers often hop as small polarons."}}, "run_times": {"this_property": ["r²SCAN+rVV10 single point with band energies, 5 runs (60 atoms, 16 k-points): from 20 s (bands at 32 k-points) to 92 s (bands at 320 k-points) on 16 vCPUs (Intel Xeon), summing to 5.0 min.", "BoltzTraP2, band interpolation and Boltzmann transport (60 atoms, 5 bands, 481 irreducible k-points): 3 s on 4 vCPUs (Intel Xeon).", "Together these used 80 vCPU-minutes."]}}